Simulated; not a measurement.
{"formula": "SrCrTi(PO4)3", "space_group": "R3c", "property": "Bader charges", "method": {"name": "r²SCAN+U (U = 1 eV on Cr and 1.4 eV on Ti), with Bader's analysis of the density", "program": "our DFT code", "known_error": "In our tests on over 100 crystals, our DFT code's and VASP's mean charges of an element differed by 0.01 e in the median, and by about 0.3 e at most, in perchlorates, where our DFT code's match a calculation with all the electrons."}, "notes": ["Sites are numbered by element in the order of the structure's list, and are given only where an element's atoms differ by 0.05 e or more.", "A Bader charge is not an oxidation state: in a salt it's usually smaller, and in an alloy it also counts how the atoms share the space.", "Our own script averages the atoms' charges, and gives any maximum of the density on a bond between two like atoms of a non-metal or metalloid to those atoms.", "The remaining notes are on the crystal's structure and ground state.", "In our tests on oxides, the gap in r²SCAN with a U missed measured ones by 0.5 eV on average, and was about as often too wide as too narrow.", "r²SCAN+U can choose the wrong magnetic order, or give one to a crystal that really has none."], "structure": {"cell": {"a": 8.474, "c": 22.562}, "sites": [["Sr", "6a", 0, 0, 0.0002], ["Cr", "6a", 0, 0, 0.1467], ["Ti", "6a", 0, 0, 0.3496], ["P", "18b", 0.0012, 0.2869, 0.2477], ["O", "18b", 0.0343, 0.1936, 0.9076], ["O", "18b", 0.0394, 0.2102, 0.1925], ["O", "18b", 0.1632, 0.464, 0.9707], ["O", "18b", 0.164, 0.4778, 0.2561]], "relaxed_in": "r²SCAN+U (U = 1 eV on Cr and 1.4 eV on Ti)", "starting_structure": "a guess, made by putting other elements into a known structure and scaling its cell"}, "values": {"mean_charges_e": {"Sr": 1.73, "Cr": 2.03, "Ti": 2.51, "P": 3.9, "O": -1.5}, "charges_of_unlike_sites_e": {"O1": -1.51, "O2": -1.51, "O3": -1.46, "O4": -1.52}, "mean_basin_volumes_Å3": {"Sr": 18.8, "Cr": 7.6, "Ti": 6.8, "P": 2.8, "O": 15.8}}, "ground_state": {"method": "r²SCAN+U", "program": "our DFT code", "energy_above_hull_meV_per_atom": 2, "magnetic_order": "antiferromagnetic"}, "run_times": {"this_property": ["Our DFT code, r²SCAN+U single point with Bader charges (36 atoms, 108 k-points, spin-polarised): 84 s on 16 vCPUs (Intel Xeon)."]}}